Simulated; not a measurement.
{"formula": "ScFe3Ge2", "space_group": "P6/mmm", "property": "Bader charges", "method": {"name": "r²SCAN, with Bader's analysis of the density", "program": "our DFT code", "known_error": "In our tests on over 100 crystals, our DFT code's and VASP's mean charges of an element differed by 0.01 e in the median, and by about 0.3 e at most, in perchlorates, where our DFT code's match a calculation with all the electrons."}, "notes": ["A Bader charge is not an oxidation state: in a salt it's usually smaller, and in an alloy it also counts how the atoms share the space.", "Our own script averages the atoms' charges, and gives any maximum of the density on a bond between two like atoms of a non-metal or metalloid to those atoms.", "Electrons between the atoms, as in an electride, count as an atom's unless the density has a maximum there.", "The remaining notes are on the crystal's structure and ground state.", "r²SCAN puts the magnetic metals Cr, Fe and Co too low in energy beside many of their compounds, so one that has been made can seem unstable, most of all where that element is among its competing phases.", "r²SCAN can give a metal moments that are too large, or that the real one lacks, and can choose the wrong order."], "structure": {"cell": {"a": 5.067, "c": 3.922}, "sites": [["Sc", "1a", 0, 0, 0], ["Fe", "3g", 0.5, 0, 0.5], ["Ge", "2c", "1/3", "2/3", 0]], "relaxed_in": "r²SCAN", "starting_structure": "a calculated one from the Alexandria database"}, "values": {"mean_charges_e": {"Sc": 1.6, "Fe": -0.08, "Ge": -0.68}, "mean_basin_volumes_Å3": {"Sc": 11.6, "Fe": 14.0, "Ge": 16.8}}, "ground_state": {"method": "r²SCAN", "program": "our DFT code", "energy_above_hull_meV_per_atom": 80, "magnetic_order": "antiferromagnetic"}, "notes_on_the_results": {"notes": ["The remaining notes are on the crystal's structure and ground state.", "Another structure of this formula, one from Alexandria in space group P6_3/mmc, lies 37 meV per atom below the crystal."]}, "run_times": {"this_property": ["Our DFT code, r²SCAN single point with Bader charges (12 atoms, 700 k-points, spin-polarised): 25 s on 16 vCPUs (Intel Xeon)."]}}